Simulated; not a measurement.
{"material": "amorphous SiO₂/largely crystalline HfO₂ with an oxide layer of 75% Te and 25% Dy", "family": "dipole layers between amorphous silica and largely crystalline hafnia", "design": {"dopant": "Te", "codopant": "Dy", "share": 25}, "added_cations_1e14_per_cm2": {"Dy": 1.81, "Te": 5.44}, "method": "Learned potentials made this structure. NEP89 quenched the two films, and PET-MAD relaxed them, and then, with every mass set to 25 u, melted the middle of the stack at 5000 K, held it at 3200 K for 4.5 ps, cooled it to 1400 K in 9 ps and then to 100 K, and relaxed it. r²SCAN in our DFT code at 500 eV (PAW, Γ point, dipole correction) then relaxed it for up to 12 steps, towards 0.12 eV/Å. Atoms tagged 0 stayed where the potentials put them, and those tagged 2 moved as one body. The undoped stacks' and crystalline oxides' values were calculated beforehand in our DFT code, with the same PAW files. A threshold shift is the vacuum step of a blank, which is the same stack with a layer of HfO₂, less this stack's. The learned potential is poor for open 4f shells, so it melted Y in place of Dy, and only the DFT relaxation tells the two apart. There Dy is trivalent, with its 4f electrons held in the core, so their levels are left out of the gap.", "check_against_measurements": "This method missed its check: for six elements, differences between mean shifts were 0.32 V off, where 0.25 was allowed and predicting no change gives 0.44. That supports a large change's direction, and not its size. The other quantities are unchecked. Measured with Dy alone, in other stacks: about −0.25 V from a 1 nm cap, of which an unknown share reached the interface (Van Elshocht et al., Journal of Vacuum Science and Technology B 27, 209, 2009). No measured shift was compared for Te.", "limits": "There is no silicon channel, gate metal or fixed charge, and the layer was put at the interface by hand. The potentials have no explicit long-range electrostatics. PET-MAD's energies favour large dipoles more than r²SCAN's do, so it probably exaggerates differences between layers. The slab's free faces can set its gap. The melt's height is fixed by an assumed volume for each oxide, which the added thickness mostly repeats.", "note": "This is one small glass. Its step scatters from glass to glass by 0.6 to 1.2 V, depending on the layer, so only the mean of many is a prediction. A state's shares are as our DFT code divides it among the atoms, and another division would give other shares.", "caution": "Some of these results are doubtful; see the notes after them.", "zero_of_the_shifts": "The blank only adds HfO₂ to HfO₂, which should shift nothing, yet its vacuum step lies 0.26 ± 0.05 V from that of the stack with no layer, for an unknown cause. So the zero of these shifts is unsure by about that much, and those from the blank were mostly more negative than the measured ones.", "threshold_shift_of_all_cells_V": {"mean": -0.775, "standard_error": 0.076, "cells": 127, "mean_from_the_stack_with_no_layer": -0.503}, "r2SCAN": {"vacuum_step_hafnia_less_silica_eV": -1.089, "slab_gap_eV": 3.548, "highest_filled_state_shares": {"Si": 0.02, "O": 0.75, "Hf": 0.02, "Te": 0.22, "Dy": 0.0}, "lowest_empty_state_shares": {"Si": 0.01, "O": 0.44, "Hf": 0.09, "Te": 0.45, "Dy": 0.0}, "threshold_shift_V": -0.439, "largest_force_left_eV_per_angstrom": 0.221, "dopants": {"Dy": {"effective_coordination_number": 6.58, "oxygen_bond_angstrom": 2.291, "share_of_its_oxygens_on_Si": 0.0, "share_of_its_oxygens_on_Hf": 0.86}, "Te": {"effective_coordination_number": 3.27, "oxygen_bond_angstrom": 1.913, "share_of_its_oxygens_on_Si": 0.16, "share_of_its_oxygens_on_Hf": 0.68}}, "Si_O_Si_bridges": 45, "oxygens_on_one_Si": 6, "O_O_bonds": 0}, "structure_from_the_learned_potentials": {"cell_angstrom": [10.5, 10.5, 30.0], "elements": "Si O O O O O O O O O Si O Si O O Si Si Si O O O O Si O O O O O Si O O Si O O O Si Si O O O O O O O O Si O Si O O Si Si Si O Si Si Si Si O O Si O O Si O O O Si O O Si O O O Hf Hf Hf O O Hf Hf O O O O Hf O O O Hf O O Hf O O O Hf O O Hf Hf Hf O Hf O O O O Hf O Hf O O O Hf Hf O O O O Hf O Hf O Hf O O O O Hf O O O O O O O Hf O O O O Hf Hf O O Te O Dy O O Te O O O Te O Dy Te Te O O O Te O O O", "tags": "10111111100010110000100100100100111111000100100010111111100011001100011121121111111122221112121212122121122122222111212221212212122211211121122211111111111111111111111", "positions_angstrom": [[6.726, 4.336, 11.611], [1.604, 3.578, 8.677], [9.077, 1.553, 9.695], [10.033, 3.724, 10.518], [7.645, 5.588, 12.047], [8.136, 9.677, 9.86], [9.705, 1.876, 12.343], [5.847, 4.669, 10.295], [5.653, 9.507, 10.682], [5.848, 6.997, 9.04], [1.526, 3.075, 7.144], [8.261, 9.441, 5.413], [9.078, 2.502, 10.986], [1.726, 1.472, 7.079], [9.942, 6.779, 11.882], [0.876, 6.833, 11.153], [8.939, 3.014, 6.059], [4.393, 4.19, 7.086], [9.164, 0.213, 7.536], [5.529, 4.785, 6.028], [3.808, 0.888, 10.49], [5.599, 0.946, 6.241], [9.341, 0.075, 5.918], [3.174, 9.683, 17.429], [7.541, 5.536, 7.597], [2.897, 3.779, 6.48], [3.181, 4.678, 12.742], [0.413, 10.182, 5.656], [8.28, 0.438, 8.856], [2.021, 7.146, 12.289], [4.138, 5.215, 8.319], [7.196, 8.347, 6.045], [1.378, 5.411, 10.535], [7.647, 8.183, 11.884], [1.288, 0.17, 10.285], [5.367, 4.193, 16.487], [1.642, 9.261, 9.511], [5.786, 4.036, 12.894], [1.435, 9.415, 7.896], [3.192, 10.084, 6.008], [8.231, 4.339, 5.356], [4.497, 4.314, 15.118], [5.116, 2.912, 7.782], [6.744, 0.899, 8.571], [8.396, 6.721, 9.776], [7.1, 5.345, 6.038], [7.702, 2.66, 7.083], [7.386, 6.855, 8.541], [3.163, 8.919, 9.977], [7.171, 6.848, 5.357], [1.105, 3.848, 10.186], [4.919, 5.796, 9.6], [2.318, 1.154, 11.106], [7.597, 3.058, 11.26], [4.379, 9.992, 9.843], [8.404, 6.848, 11.393], [7.202, 9.606, 11.208], [1.708, 10.411, 6.64], [7.702, 8.119, 7.574], [9.097, 1.572, 5.267], [4.579, 4.818, 13.61], [4.561, 6.475, 13.356], [4.488, 10.1, 8.237], [6.295, 1.896, 7.38], [0.779, 7.997, 10.03], [2.282, 0.748, 12.694], [5.653, 8.899, 6.063], [4.717, 10.113, 6.628], [10.487, 3.394, 6.57], [1.904, 2.706, 11.022], [3.36, 6.251, 12.221], [3.949, 6.376, 10.731], [4.754, 5.981, 24.732], [3.586, 5.881, 20.305], [4.836, 9.199, 18.583], [6.192, 9.484, 23.206], [0.059, 2.256, 19.236], [10.435, 4.601, 15.22], [1.383, 0.683, 18.88], [7.678, 0.866, 20.516], [2.451, 7.705, 20.677], [2.784, 1.603, 15.453], [6.344, 2.41, 21.018], [6.31, 6.051, 21.084], [2.312, 5.983, 24.681], [0.942, 2.483, 23.201], [10.004, 9.483, 24.732], [5.078, 0.734, 22.915], [1.171, 6.04, 21.095], [5.31, 2.516, 18.873], [7.095, 1.365, 18.63], [10.327, 7.733, 22.918], [1.024, 0.746, 16.448], [5.079, 7.732, 22.919], [10.455, 1.242, 14.939], [10.328, 4.234, 22.917], [10.46, 9.549, 19.158], [2.312, 2.484, 24.674], [9.711, 1.164, 17.641], [8.858, 4.232, 24.31], [6.195, 2.483, 23.211], [7.595, 4.255, 20.669], [10.004, 5.983, 24.732], [7.692, 7.677, 20.508], [0.522, 9.293, 17.088], [5.078, 4.232, 22.918], [2.354, 0.731, 22.719], [6.277, 7.616, 18.993], [0.943, 5.984, 23.206], [2.312, 9.487, 24.679], [3.606, 4.231, 24.307], [7.563, 2.486, 24.688], [7.606, 4.229, 22.726], [7.893, 1.923, 14.633], [2.267, 4.222, 20.633], [7.942, 1.682, 16.726], [7.606, 0.738, 22.726], [3.677, 2.923, 20.047], [7.605, 7.733, 22.725], [4.753, 9.482, 24.73], [3.606, 0.731, 24.304], [8.646, 3.562, 17.008], [6.192, 5.982, 23.208], [1.467, 7.854, 18.835], [3.607, 7.731, 24.308], [7.563, 9.486, 24.679], [6.831, 9.548, 20.946], [2.356, 4.235, 22.72], [1.238, 2.405, 21.072], [8.857, 7.732, 24.308], [10.006, 2.482, 24.73], [10.327, 0.732, 22.914], [4.605, 0.655, 19.111], [0.769, 4.152, 19.328], [4.753, 2.48, 24.733], [6.348, 4.286, 19.145], [1.288, 9.407, 20.998], [5.119, 5.932, 19.06], [7.563, 5.984, 24.681], [8.415, 9.156, 18.431], [1.478, 5.696, 17.278], [2.355, 7.733, 22.724], [0.943, 9.483, 23.204], [8.858, 0.732, 24.309], [8.872, 2.823, 20.228], [3.953, 7.35, 17.99], [8.552, 5.079, 15.888], [4.334, 4.376, 17.748], [2.85, 0.698, 20.515], [6.002, 9.531, 16.963], [3.91, 8.998, 20.41], [8.974, 0.674, 13.692], [9.586, 0.474, 20.237], [6.495, 5.347, 16.535], [1.987, 9.666, 14.985], [2.225, 8.104, 16.986], [7.4, 0.31, 12.231], [10.423, 6.126, 18.983], [7.681, 8.703, 16.759], [1.581, 4.251, 16.099], [9.119, 6.309, 17.166], [8.624, 5.787, 20.094], [5.919, 2.669, 16.776], [3.298, 0.272, 14.253], [8.25, 10.252, 15.874], [9.646, 8.016, 20.179], [1.147, 2.757, 17.211]]}, "structure_after_r2SCAN": {"cell_angstrom": [10.5, 10.5, 30.0], "elements": "Si O O O O O O O O O Si O Si O O Si Si Si O O O O Si O O O O O Si O O Si O O O Si Si O O O O O O O O Si O Si O O Si Si Si O Si Si Si Si O O Si O O Si O O O Si O O Si O O O Hf Hf Hf O O Hf Hf O O O O Hf O O O Hf O O Hf O O O Hf O O Hf Hf Hf O Hf O O O O Hf O Hf O O O Hf Hf O O O O Hf O Hf O Hf O O O O Hf O O O O O O O Hf O O O O Hf Hf O O Te O Dy O O Te O O O Te O Dy Te Te O O O Te O O O", "tags": "10111111100010110000100100100100111111000100100010111111100011001100011121121111111122221112121212122121122122222111212221212212122211211121122211111111111111111111111", "positions_angstrom": [[6.701, 4.303, 11.593], [1.604, 3.578, 8.677], [9.089, 1.537, 9.692], [10.012, 3.717, 10.52], [7.59, 5.574, 12.056], [8.12, 9.648, 9.82], [9.684, 1.826, 12.331], [5.827, 4.656, 10.282], [5.617, 9.455, 10.656], [5.848, 6.997, 9.04], [1.526, 3.075, 7.144], [8.261, 9.441, 5.413], [9.071, 2.483, 10.983], [1.726, 1.472, 7.079], [9.911, 6.741, 11.886], [0.839, 6.795, 11.141], [8.939, 3.014, 6.059], [4.393, 4.19, 7.086], [9.164, 0.213, 7.536], [5.529, 4.785, 6.028], [3.767, 0.855, 10.479], [5.599, 0.946, 6.241], [9.341, 0.075, 5.918], [2.635, 8.836, 17.032], [7.541, 5.536, 7.597], [2.897, 3.779, 6.48], [3.132, 4.494, 12.398], [0.413, 10.182, 5.656], [8.28, 0.438, 8.856], [1.99, 7.054, 12.285], [4.138, 5.215, 8.319], [7.196, 8.347, 6.045], [1.347, 5.392, 10.494], [7.618, 8.166, 11.861], [1.25, 0.116, 10.298], [4.804, 3.416, 16.201], [1.614, 9.229, 9.507], [5.763, 3.934, 12.859], [1.435, 9.415, 7.896], [3.192, 10.084, 6.008], [8.231, 4.339, 5.356], [4.055, 3.656, 14.776], [5.116, 2.912, 7.782], [6.744, 0.899, 8.571], [8.389, 6.694, 9.777], [7.1, 5.345, 6.038], [7.702, 2.66, 7.083], [7.386, 6.855, 8.541], [3.136, 8.888, 9.959], [7.171, 6.848, 5.357], [1.083, 3.817, 10.182], [4.918, 5.802, 9.597], [2.282, 1.102, 11.114], [7.594, 3.046, 11.233], [4.346, 9.967, 9.833], [8.372, 6.82, 11.394], [7.165, 9.576, 11.153], [1.708, 10.411, 6.64], [7.702, 8.119, 7.574], [9.097, 1.572, 5.267], [4.387, 4.507, 13.46], [4.366, 6.189, 13.455], [4.488, 10.1, 8.237], [6.295, 1.896, 7.38], [0.751, 7.966, 10.026], [2.289, 0.725, 12.704], [5.653, 8.899, 6.063], [4.717, 10.113, 6.628], [10.487, 3.394, 6.57], [1.833, 2.639, 11.003], [3.307, 6.13, 12.164], [3.985, 6.429, 10.74], [4.286, 5.131, 24.389], [3.07, 5.03, 19.806], [4.36, 8.36, 18.143], [5.725, 8.634, 22.862], [-0.435, 1.443, 18.975], [9.86, 3.816, 15.041], [0.906, -0.163, 18.523], [7.185, 0.032, 20.19], [1.954, 6.866, 20.318], [2.726, 0.822, 15.541], [5.847, 1.55, 20.71], [5.819, 5.193, 20.766], [1.845, 5.133, 24.338], [0.475, 1.634, 22.857], [9.537, 8.633, 24.388], [4.61, -0.116, 22.571], [0.692, 5.226, 20.757], [4.733, 1.668, 18.495], [6.57, 0.56, 18.311], [9.859, 6.884, 22.574], [0.857, -0.041, 16.294], [4.612, 6.882, 22.575], [10.442, 0.845, 14.788], [9.861, 3.384, 22.573], [9.906, 8.723, 18.718], [1.845, 1.634, 24.33], [9.283, 0.42, 17.303], [8.391, 3.382, 23.966], [5.728, 1.633, 22.867], [7.058, 3.397, 20.329], [9.537, 5.133, 24.388], [7.139, 6.789, 20.208], [0.064, 8.531, 16.664], [4.611, 3.382, 22.574], [1.886, -0.119, 22.375], [5.746, 6.813, 18.694], [0.476, 5.134, 22.862], [1.845, 8.637, 24.335], [3.139, 3.381, 23.963], [7.096, 1.636, 24.344], [7.139, 3.379, 22.382], [7.902, 1.662, 14.555], [1.811, 3.398, 20.282], [7.536, 1.024, 16.521], [7.138, -0.111, 22.382], [3.173, 2.016, 19.753], [7.138, 6.883, 22.381], [4.286, 8.632, 24.386], [3.139, -0.118, 23.96], [8.183, 2.95, 17.066], [5.725, 5.132, 22.864], [0.94, 7.03, 18.444], [3.14, 6.882, 23.964], [7.095, 8.637, 24.335], [6.346, 8.704, 20.607], [1.889, 3.385, 22.376], [0.765, 1.536, 20.734], [8.39, 6.883, 23.965], [9.539, 1.632, 24.386], [9.859, -0.117, 22.57], [4.074, -0.21, 18.666], [0.232, 3.343, 19.089], [4.286, 1.631, 24.389], [5.746, 3.408, 18.867], [0.79, 8.539, 20.644], [4.655, 5.106, 18.548], [7.096, 5.134, 24.337], [7.958, 8.488, 17.822], [1.002, 4.829, 16.973], [1.888, 6.883, 22.38], [0.476, 8.633, 22.861], [8.391, -0.117, 23.965], [8.365, 1.96, 19.96], [3.423, 6.526, 17.528], [8.082, 4.275, 15.734], [3.696, 3.365, 17.407], [2.359, -0.186, 20.166], [5.518, 8.532, 16.482], [3.407, 8.14, 19.962], [8.971, 0.485, 13.534], [9.088, -0.379, 19.862], [5.718, 4.71, 16.541], [1.631, 9.161, 14.557], [1.713, 7.223, 16.619], [7.353, 0.312, 12.131], [9.901, 5.292, 18.657], [7.297, 8.081, 16.138], [1.07, 3.383, 15.802], [8.614, 5.663, 16.837], [8.106, 4.926, 19.759], [5.531, 1.965, 16.391], [3.095, -0.308, 14.11], [7.558, 9.78, 15.39], [9.044, 7.204, 19.711], [0.823, 1.991, 17.054]]}, "notes_on_the_results": {"known_limit": "Where our DFT code holds a lanthanide's 4f shell in the core, it uses pslibrary's PAW files with an added f projector. That projector was set by agreement with VASP, so a repeat in VASP isn't wholly independent. "}, "run_times": ["melt and quench of 2 cells with the learned potential PET-MAD, 64 runs (167 atoms): 2,079 to 9,464 s each on 4 vCPUs (AMD EPYC, Intel Xeon).", "r²SCAN relaxation in our DFT code, 127 runs (167 atoms): 166 to 764 s each on 16 vCPUs (AMD EPYC, Intel Xeon).", "HSE06 single point in our DFT code, 4 runs (167 atoms): 463 to 773 s each on 16 vCPUs (AMD EPYC)."]}